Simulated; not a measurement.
{"formula": "Ag6Mo10O33", "space_group": "P-1", "property": "relaxed structure and ground state", "method": {"name": "PBE+D3", "program": "dft", "in_general": "The crystal is relaxed with density functional theory in a plane-wave PAW code, using PBE+D3, with spin. That is PBE, a GGA functional, with the D3(BJ) correction for dispersion forces. DFT starts from a learned potential's guess (PET-MAD or PET-OMat) where that lies near the starting structure, and from the starting structure too where the guess goes far. A few collinear magnetic orders are tried wherever a moment survives, and the relaxation keeps the starting symmetry unless such an order lowers it. All this is at 0 K, for perfectly ordered crystals, without zero-point energy, spin–orbit coupling or a Hubbard U."}, "values": {"volume_Å3_per_atom": 13.52, "density_g_per_cm3": 5.35, "formation_energy_eV_per_atom": -1.57, "band_gap_eV": 1.67, "least_direct_gap_eV": 1.74, "magnetic_order": "none"}, "structure": {"cell": {"a": 7.554, "b": 8.278, "c": 11.307, "alpha": 81.4, "beta": 78.34, "gamma": 74.11}, "sites": [["Ag", "2i", 0.1809, 0.4718, 0.2128], ["Ag", "2i", 0.3429, 0.0149, 0.2509], ["Ag", "2i", 0.4227, 0.4984, 0.7668], ["Mo", "2i", 0.0684, 0.7639, 0.5139], ["Mo", "2i", 0.1424, 0.2047, 0.9696], ["Mo", "2i", 0.1844, 0.0022, 0.6829], ["Mo", "2i", 0.2951, 0.8012, 0.9945], ["Mo", "2i", 0.4357, 0.228, 0.4891], ["O", "1a", 0, 0, 0], ["O", "2i", 0.0293, 0.0049, 0.3773], ["O", "2i", 0.0436, 0.6252, 0.6426], ["O", "2i", 0.1034, 0.1719, 0.7691], ["O", "2i", 0.1138, 0.6693, 0.0309], ["O", "2i", 0.1693, 0.2087, 0.1185], ["O", "2i", 0.1693, 0.6425, 0.3967], ["O", "2i", 0.1892, 0.178, 0.5112], ["O", "2i", 0.2197, 0.8278, 0.7904], ["O", "2i", 0.244, 0.3604, 0.889], ["O", "2i", 0.2936, 0.8256, 0.5331], ["O", "2i", 0.3333, 0.7998, 0.1412], ["O", "2i", 0.345, 0.0119, 0.9265], ["O", "2i", 0.3933, 0.3794, 0.5854], ["O", "2i", 0.4079, 0.3368, 0.3454], ["O", "2i", 0.4465, 0.0141, 0.6212], ["O", "2i", 0.49, 0.6605, 0.9275]], "relaxed_in": "PBE+D3", "starting_structure": "a calculated one from the Materials Project", "before_relaxation": {"space_group": "P-1", "cell": {"a": 7.667, "b": 8.442, "c": 11.47, "alpha": 82.43, "beta": 77.37, "gamma": 73.87}, "sites": [["Ag", "2i", 0.1618, 0.478, 0.2111], ["Ag", "2i", 0.3465, 0.0054, 0.2482], ["Ag", "2i", 0.4448, 0.4763, 0.7622], ["Mo", "2i", 0.0717, 0.7691, 0.51], ["Mo", "2i", 0.144, 0.1979, 0.9696], ["Mo", "2i", 0.1835, 0.0003, 0.6818], ["Mo", "2i", 0.2967, 0.7968, 0.9849], ["Mo", "2i", 0.4312, 0.2256, 0.4888], ["O", "1a", 0, 0, 0], ["O", "2i", 0.0312, 0.0079, 0.3786], ["O", "2i", 0.0375, 0.6272, 0.6323], ["O", "2i", 0.0976, 0.1676, 0.7729], ["O", "2i", 0.1128, 0.6703, 0.0242], ["O", "2i", 0.1725, 0.203, 0.1175], ["O", "2i", 0.1845, 0.6534, 0.3881], ["O", "2i", 0.1849, 0.1757, 0.5182], ["O", "2i", 0.2192, 0.8287, 0.7875], ["O", "2i", 0.2456, 0.3508, 0.8883], ["O", "2i", 0.2958, 0.826, 0.5342], ["O", "2i", 0.337, 0.7961, 0.1305], ["O", "2i", 0.3489, 0.0055, 0.9206], ["O", "2i", 0.39, 0.3751, 0.5887], ["O", "2i", 0.4022, 0.3348, 0.3491], ["O", "2i", 0.4461, 0.0126, 0.6207], ["O", "2i", 0.4904, 0.6521, 0.9153]]}}, "notes_on_the_results": {"notes": ["Relaxed Ag₆Mo₁₀O₃₃: space group P-1, 49 atoms in the primitive cell, 13.52 Å³ per atom, 5.35 g/cm³", "Neighbours: Ag1 and Ag3 have 6 O at 2.16 to 2.84 Å and 1 Ag at 3.13 Å [more O from 3.15 Å]. Ag2 has 5 O at 2.30 to 2.75 Å [2 more O at 3.20 to 3.28 Å]. Mo1 has 6 O (2 at 1.71 to 1.73, 2 at 1.94 to 1.97 and 2 at 2.30 to 2.32 Å, the nearest two 106° apart) [MoO₆ octahedron, uneven bonds, angles 72 to 106°]. Mo2 and Mo3 have 6 O (4 at 1.73 to 1.99 and 2 at 2.20 to 2.41 Å) [MoO₆ octahedron, uneven bonds, angles 72 to 105°]. Mo4 has 6 O (4 at 1.72 to 1.92 and 2 at 2.38 to 2.45 Å) [MoO₆ octahedron, uneven bonds, angles 74 to 105°]. Mo5 has 6 O at 1.70 to 2.39 Å [MoO₆ octahedron, uneven bonds, angles 73 to 106°]. O1 has 4 Mo (2 at 2.20 and 2 at 2.38 Å). O2 has 3 Mo (1 at 1.89, 1 at 2.30 and 1 at 2.32 Å) and 1 Ag at 2.52 Å. O3 and O10 have 1 Mo at 1.73 Å and 1 Ag at 2.16 to 2.33 Å (Mo–O–Ag 142 to 165°). O4 has 2 Mo at 1.73 and 2.41 Å (132° apart). O5 and O13 have 2 Mo at 1.90 to 1.93 Å (114 to 116° apart) and 1 Ag at 2.47 to 2.75 Å. O6 and O15 have 1 Mo at 1.74 to 1.76 Å and 2 Ag at 2.21 to 2.59 Å. O7 and O14 have 1 Mo at 1.70 to 1.71 Å and 1 Ag at 2.48 to 2.66 Å (Mo–O–Ag 156 to 157°). O8 and O11 have 3 Mo (2 at 1.94 to 1.98 and 1 at 2.25 to 2.28 Å, the nearest two 148 to 152° apart). O9 has 2 Mo at 1.74 and 2.45 Å (130° apart) and 1 Ag at 2.76 Å. O12 has 1 Mo at 1.74 Å and 2 Ag at 2.34 and 2.84 Å. O16 has 3 Mo (1 at 1.99, 1 at 2.13 and 1 at 2.39 Å) and 1 Ag at 2.30 Å. O17 has 1 Mo at 1.72 Å and 2 Ag at 2.62 and 2.71 Å. The shortest Mo–Mo distance is 3.21 Å and Ag–Mo 3.56 Å.", "DFT ends in this structure both from the starting structure and from a learned potential's guess.", "Formation energy: −1.570 eV per atom, from fcc Ag (space group Fm-3m), bcc Mo (space group Im-3m) and O₂ molecules.", "Magnetism: no moments survive from a start with parallel spins.", "Band gap (PBE+D3): 1.67 eV, indirect, from the zone-boundary point k = (0, 0.5, 0.5) to the zone-boundary point k = (0.5, 0, 0). The least direct gap is 1.74 eV, at the zone-boundary point k = (0.5, 0, 0.5). Here k is in the reciprocal axes of the conventional cell."]}, "run_times": {"this_calculation": ["The learned potential PET-MAD, first guess at the structure, which DFT may not use (49 atoms): 22 s on 4 vCPUs (AMD EPYC).", "PBE+D3 single point, 3 runs (49 atoms): from 24 s (18 k-points, spin-polarised) to 34 s (75 k-points) on 16 vCPUs, summing to 86 s.", "PBE+D3 relaxation, 3 runs (49 atoms): from 19 s (12 k-points, 7 steps) to 26 s (18 k-points, 12 steps) on 16 vCPUs (AMD EPYC), summing to 69 s.", "PBE+D3 single point with band energies, 2 runs (49 atoms, 18 k-points): 34 s (bands at 59 k-points) and 38 s (bands at 96 k-points) on 16 vCPUs (AMD EPYC).", "s-dftd3, D3 dispersion energies at several volumes (49 atoms): 1 s on 4 vCPUs (AMD EPYC).", "Together these used 62 vCPU-minutes."]}}